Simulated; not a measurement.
{"formula": "Zr3AsN", "space_group": "Cmcm", "property": "surface energy and work function", "of": {"face": "(0 0 1)", "terminations": ["Zr, with N at 0.46 Å beneath it as cut", "ZrAs, with Zr at 1.67 Å beneath it as cut"]}, "method": {"name": "r²SCAN on a slab", "program": "dft", "known_error": "In our r²SCAN tests, work functions were 0.2 eV too low on average and up to 0.7 (37 faces of 16 crystals), and five elements' mean surface energies within 21% of measurement; compounds' are untested."}, "notes": ["The surface stress is rough: in our test on one face of a metal, it went from 0.8 to 1.9 N/m with the mesh and the thickness.", "The cut breaks 25.6 Zr–Zr (3.22 to 3.34 Å), 15.3 Zr–As (2.78 to 2.89 Å) and 5.1 Zr–N (2.23 Å) bonds per nm², for the two new faces together.", "The slab's two sides differ, so its energy and stress are their means, and any pair of numbers is in the order of the terminations.", "The slab is bare and stoichiometric. A learned potential (PET-OMat) chose its cut and starting positions, from which r²SCAN relaxed it, with its middle held. A reconstruction may have been missed, and no other thickness was tried."], "structure": {"cell": {"a": 3.5, "b": 11.176, "c": 8.537}, "sites": [["Zr", "4c", 0, 0.0588, 0.25], ["Zr", "8f", 0, 0.3683, 0.0543], ["As", "4c", 0, 0.7457, 0.25], ["N", "4a", 0, 0, 0]], "relaxed_in": "r²SCAN", "starting_structure": "a calculated one from the Alexandria database", "slab": {"atoms": 20, "thickness_A": 17.1, "surface_cell": {"a": 3.5, "b": 5.86, "gamma": 72.6}}}, "values": {"mean_surface_energy_J_per_m2": 1.99, "work_function_eV": [3.42, 3.41], "mean_tensile_surface_stress_averaged_over_directions_N_per_m": 2.3, "outer_atoms_move_out_from_slab_middle_A": [{"Zr": -0.12}, {"Zr": -0.14, "As": -0.01}]}, "ground_state": {"method": "r²SCAN", "program": "dft", "energy_above_hull_meV_per_atom": 0, "magnetic_order": "none"}, "notes_on_the_results": {"notes": ["Another cut of this face gives 2.07 J/m²."]}, "run_times": {"this_property": ["The learned potential PET-OMat, first guess at the structure, which DFT may not use (10 atoms): 14 s on 4 vCPUs (AMD EPYC).", "The learned potential PET-OMat, screening and relaxations of candidate slabs, 3 runs (at most 112 atoms): from 23 s (1 face) to 3.5 min (13 faces) on 16 vCPUs, summing to 4.4 min.", "r²SCAN relaxation in a fixed cell, 4 runs (cell with vacuum): from 35 s (60 atoms, 20 k-points, 6 steps) to 90 s (40 atoms, 44 k-points, 5 steps) on 16 vCPUs, summing to 3.6 min.", "r²SCAN single point, 8 runs: from 17 s (10 atoms, 1,456 k-points) to 99 s (20 atoms, 256 k-points, cell with vacuum) on 16 vCPUs, summing to 5.5 min.", "Together these used 3.6 vCPU-hours.", "These runs were for 4 cuts of its faces together."]}}